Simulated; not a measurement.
{"formula": "Y4C7", "space_group": "P2_1/c", "property": "relaxed structure and formation energy", "method": {"name": "r²SCAN", "program": "dft", "known_error": "On alloys and other crystals with few anions or none in our tests, it missed measured formation enthalpies by 0.05 eV per atom and volumes by 1.5% on average. Its competing phases and elements may have used any of our builds. Put on one zero, their energies agreed within 0.13 meV per atom in nine of ten, but about one magnetic run in fifty ended in another state."}, "notes": ["A learned potential took the relaxation's first steps, and DFT finished it. No distortion of lower symmetry was looked for, except any that an order of spins or orbitals brings, so the crystal may be unstable against one.", "The hull is built from a list of measured and predicted phases of these elements, in the same method. Most of those were relaxed by a learned potential and then loosely by DFT, which in a few left the potential's cell as it was.", "In our tests the cohesive energies of 22 transition metals missed by 0.4 eV per atom on average, and a compound carries its elements' errors in proportion.", "A label such as Y1 counts that element's sites, in the structure's order.", "The formation energy is relative to hcp Y (ferromagnetic in r²SCAN, unlike the real metal; the moments lower that metal by about 40 meV per Y atom) and graphite.", "The relaxed crystal is itself among the listed phases, one from the Materials Project.", "In an intermetallic compound, boride, carbide or silicide of a transition metal, the gap in r²SCAN can be too wide as well as too narrow."], "structure": {"cell": {"a": 3.708, "b": 12.607, "c": 13.778, "beta": 98.74}, "sites": [["Y", "4e", 0.1247, 0.0392, 0.3817], ["Y", "4e", 0.1326, 0.1959, 0.7896], ["Y", "4e", 0.2642, 0.7373, 0.4924], ["Y", "4e", 0.3008, 0.015, 0.1077], ["C", "4e", 0.1674, 0.6405, 0.3243], ["C", "4e", 0.2084, 0.1169, 0.95], ["C", "4e", 0.2456, 0.1101, 0.5484], ["C", "4e", 0.3033, 0.6515, 0.243], ["C", "4e", 0.3749, 0.671, 0.1521], ["C", "4e", 0.4099, 0.5837, 0.7714], ["C", "4e", 0.4147, 0.1043, 0.6396]], "relaxed_in": "r²SCAN", "before_relaxation": {"source": "a calculated one from the Materials Project", "space_group": "P2_1/c", "cell": {"a": 3.706, "b": 12.603, "c": 13.776, "beta": 98.76}, "sites": [["Y", "4e", 0.124, 0.0392, 0.3815], ["Y", "4e", 0.1315, 0.1956, 0.7894], ["Y", "4e", 0.2643, 0.7372, 0.4926], ["Y", "4e", 0.3015, 0.0151, 0.1077], ["C", "4e", 0.1677, 0.6408, 0.3248], ["C", "4e", 0.2086, 0.1167, 0.9499], ["C", "4e", 0.2457, 0.1102, 0.5481], ["C", "4e", 0.3042, 0.6516, 0.2434], ["C", "4e", 0.3761, 0.671, 0.1525], ["C", "4e", 0.4112, 0.5833, 0.7713], ["C", "4e", 0.4144, 0.1043, 0.6395]]}}, "values": {"formation_energy_eV_per_atom": -0.451, "energy_above_hull_meV_per_atom": 0, "cohesive_energy_eV_per_atom": 6.79, "band_gap_eV": 0.84, "gap_is_direct": false, "least_direct_gap_eV": 0.89, "density_g_per_cm3": 4.59, "volume_Å3_per_atom": 14.47, "magnetic_order": "none", "dimensions_of_bonding": 3, "is_polar": false, "nearest_neighbours_Å": {"C–C": 1.3, "Y–C": 2.4}, "neighbours": {"Y1": "8 C at 2.44 to 2.68 Å and 7 Y at 3.58 to 3.86 Å [1 more C at 3.04 Å]", "Y2": "9 C at 2.40 to 2.93 Å and 5 Y at 3.50 to 3.58 Å [1 more C at 3.32 Å]", "Y3": "7 C at 2.46 to 3.06 Å and 8 Y at 3.50 to 3.71 Å [1 more C at 3.50 Å]", "Y4": "7 C at 2.50 to 2.90 Å and 9 Y at 3.45 to 3.71 Å", "C1, C3 and C6": "1 C at 1.30 to 1.32 Å and 4 Y at 2.44 to 2.76 Å", "C2": "6 Y at 2.40 to 2.67 Å", "C4": "2 C at 1.30 and 1.34 Å (168° apart) and 4 Y (2 at 2.51 to 2.58 and 2 at 2.90 to 2.93 Å)", "C5": "1 C at 1.34 Å and 5 Y at 2.46 to 2.73 Å", "C7": "2 C at 1.32 Å (172° apart) and 3 Y (1 at 2.53, 1 at 2.68 and 1 at 2.71 Å)"}, "lowest_mixture_of_other_formulas": [{"formula": "YC2", "space_group": "C2/m", "share_of_atoms": 0.682, "formation_energy_eV_per_atom": -0.381, "structure_is_from": "OQMD"}, {"formula": "Y3C4", "space_group": "P4/mnc", "share_of_atoms": 0.318, "formation_energy_eV_per_atom": -0.475, "structure_is_from": "the Materials Project"}], "energy_above_that_mixture_meV_per_atom": -40}, "notes_on_the_results": {"notes": ["Through its 7 to 9 C, each Y shares faces with 0 to 3 Y, edges with 9 to 11 Y, and corners with 3 to 5 Y.", "The YC₂ in the mixture lies 20 meV per atom below a measured form, which is in space group I4/mmm (COD 1532420).", "Another structure of this formula, one from the Materials Project in space group P2_1/c too, lies 4 meV per atom above the crystal, which counts as a tie, and has nearly the same volume.", "No moments survive from a start with parallel spins.", "The band gap is indirect, from Γ to a point near k = (0.04, 0.02, 0.25). At their nearest, the two edges' k-points lie 0.15 Å⁻¹ apart. The least direct gap lies at Γ. Here k is in the reciprocal axes of the conventional cell."]}, "run_times": {"relaxation_and_ground_state": ["The learned potential PET-MAD, first guess at the structure, which DFT may not use (44 atoms): 20 s on 4 vCPUs (Intel Xeon).", "r²SCAN single point, 2 runs (44 atoms): 45 s (64 k-points) and 80 s (16 k-points, spin-polarised) on 4 vCPUs.", "r²SCAN relaxation (44 atoms, 32 k-points, 8 steps): 4 s on one H100 GPU.", "r²SCAN single point with band energies, 3 runs (44 atoms, 40 k-points): from 10 s (bands at 15 k-points) to 36 s (bands at 99 k-points) on 16 vCPUs (AMD EPYC), summing to 64 s.", "r²SCAN single point with band energies (44 atoms, 40 k-points, bands at 30 k-points): 3 s on one H100 GPU.", "Together these used 27 vCPU-minutes and 7 s of an H100."]}}